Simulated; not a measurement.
{"formula": "La7C3I10", "space_group": "P-1", "property": "magnetic ground state among collinear orders", "method": {"name": "r²SCAN+rVV10", "program": "dft", "known_error": "On oxides and halides that come out as metals without a U in our tests, it told rightly whether a magnet has a net moment or is an antiferromagnet in 25 of 44, and gave moments to 32 of 38 that have no magnetic order. Its competing phases and elements may have used any of our builds. Put on one zero, their energies agreed within 0.13 meV per atom in nine of ten, but about one magnetic run in fifty ended in another state."}, "notes": ["The moments are spins alone, and a site's is that within a sphere whose radius is about 0.4 of its atom's shortest bond.", "A label such as La1 counts that element's sites, in the structure's order.", "The values with spin–orbit coupling rest on a further run, with no atom moved and the spins started along c. All the others leave it out.", "The polarisation is averaged over about 0.1 eV.", "This is the lowest state found from nine collinear starts.", "Without a U, r²SCAN+rVV10 can turn an insulating oxide or halide with moments into a metal.", "r²SCAN+rVV10 can give a metal moments that are too large, or that the real one lacks, and can choose the wrong order."], "caution": "Some of these results are doubtful; see the notes after them.", "values": {"magnetic_order": "ferromagnetic", "kind_of_order_is_decided_in_this_method": false, "net_moment_μB_per_formula_unit": 0.36, "magnetisation_T": 0.006, "site_moments_μB": {"La1": 0.04, "La5": 0.04}, "spin_polarisation_at_fermi_level_percent": 12, "with_spin_orbit": {"net_spin_moment_μB_per_formula_unit": 0.19}, "without_it_on_the_same_k_points": {"net_spin_moment_μB_per_formula_unit": 0.19}}, "structure": {"cell": {"a": 9.773, "b": 11.782, "c": 14.041, "alpha": 79.46, "beta": 71.25, "gamma": 65.85}, "sites": [["La", "2i", 0.038, 0.2927, 0.3097], ["La", "2i", 0.1202, 0.5753, 0.3606], ["La", "2i", 0.2448, 0.4515, 0.0789], ["La", "2i", 0.3292, 0.746, 0.1009], ["La", "2i", 0.3681, 0.2211, 0.4161], ["La", "2i", 0.4487, 0.6154, 0.8238], ["La", "2i", 0.4572, 0.0776, 0.1639], ["C", "2i", 0.2542, 0.3877, 0.2775], ["C", "2i", 0.3319, 0.2734, 0.2317], ["C", "2i", 0.4613, 0.5572, 0.0227], ["I", "2i", 0.0054, 0.2769, 0.8307], ["I", "2i", 0.0654, 0.149, 0.5237], ["I", "2i", 0.1047, 0.5787, 0.8784], ["I", "2i", 0.1446, 0.0215, 0.2246], ["I", "2i", 0.2102, 0.8949, 0.907], ["I", "2i", 0.221, 0.4524, 0.5702], ["I", "2i", 0.3093, 0.7497, 0.6225], ["I", "2i", 0.351, 0.1969, 0.957], ["I", "2i", 0.4324, 0.6336, 0.3057], ["I", "2i", 0.4538, 0.0707, 0.6372]], "relaxed_in": "r²SCAN+rVV10", "starting_structure": "a calculated one from the Materials Project"}, "ground_state": {"method": "r²SCAN+rVV10", "program": "dft", "energy_above_hull_meV_per_atom": 0}, "notes_on_the_results": {"notes": ["Its moments are too faint for the states to be ranked, so the kind of order isn't decided.", "The pairs that I bridges at over 140° are La–I–La at 6.56 to 6.81 Å (159 to 178°).", "It isn't a half-metal: the majority spin has a gap of 0.07 eV, but the Fermi level lies 0.16 eV below it.", "Its states at the Fermi level have no value with spin–orbit coupling, since the ground state and the further runs with it and without it don't all have the same net moment, which may or may not be the coupling's doing."]}}